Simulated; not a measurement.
{"guest": "Sn", "face": "Al₃Ti(110)", "about": "Sn in place of Ti, from the face inwards. That bears on whether it gathers at the face of a growing film of Al3Ti, or is buried in it. The face was cut from the crystal with a = 3.83, c = 8.61 Å, with Al outermost.", "method": "Plane-wave PAW DFT in VASP 6.6.1, with its usual datasets at 450 eV. rev-vdW-DF2 made the structures, from the proposals of the learned potential PET-MAD. RPBE, BEEF-vdW and r²SCAN+rVV10 are single points on those, with all lengths scaled to each one's own lattice. The face is an ideal one, in a small cell with no other defect, and energies are electronic unless they say otherwise. The slab is Al42Ti12, 10.8 Å thick with its lowest 18 atoms held, in a cell of 0.70 nm² by 24.3 Å. Its k-mesh is 3×3 for structures and 4×4 shifted for energies, which are extrapolated from a Gaussian smearing of 0.2 eV, and have a dipole correction. The slab's runs have no spin, and each state was tested for a magnet from one start in rev-vdW-DF2. Against rev-vdW-DF2's, lengths are +1.0% in RPBE, +0.1% in BEEF-vdW, -0.4% in r²SCAN+rVV10. The guest is counted from solid α-Sn, and the atom that it replaces from solid Ti, which needn't be in equilibrium with this compound.", "search": "One Ti atom was replaced in each of 2 of its planes. At each site, PET-MAD relaxed 32 starts up to 1.5 Å off the site, and DFT the lowest one or two that stayed within 2.4 Å of it and left the other atoms on theirs. Any structure in which whole planes of the film had slid was set aside, even if lower, since these values are for the unfaulted film. The guest may be lower between the atoms, on top of the face, or where a neighbour has filled the site, none of which is sought here, and nor is any barrier.", "known_errors": ["Our check against measurements, mostly quoted ones, had only lone atoms in pure metals, with no halogen and only two on a lattice site. It added the interstitials' zero-point energies. For the deepest H's energy against the enthalpy of solution in the bulk, in 14 cases (H), rev-vdW-DF2 was off by a mean 0.11 eV (24% of their mean size), and by 21% in the changes between them, which met our mark. The first figure is 42% in RPBE, 52% in BEEF-vdW and 23% in r²SCAN+rVV10. For the face's state against the deepest, beside the enthalpy of segregation, in 15 cases (C, S, Si and H), rev-vdW-DF2 was off by a mean 0.29 eV (23% of their mean size), and by 56% in the changes between them, which missed our mark. The first figure is 25% in RPBE, 25% in BEEF-vdW and 30% in r²SCAN+rVV10. Those on a lattice site were off by 0.70 eV (50%) and 0.75 eV (79%), against measurements that we had marked beforehand as weak.", "In random samples, the differences between a case's states and tops moved by a mean 0.01 eV (1% of their mean size) and at most 0.10 eV, in 174 cases, with two more k-points each way in rev-vdW-DF2. Lone atoms' formation energies then moved by a mean 0.01 eV (1% of their mean size) and at most 0.14 eV, in 171 cases. The Bader charges' grid wasn't tested.", "Our DFT code, a second code with its own datasets, differed on the energies between states and tops by a mean 0.02 eV (1% of their mean size) and at most 0.14 eV, in 122 cases, and in r²SCAN+rVV10 by a mean 0.02 eV (1% of their mean size) and at most 0.15 eV, in 122 cases. It didn't repeat the formation energies.", "On lattice sites, a larger slab moved those differences in rev-vdW-DF2 by a mean 0.11 eV (13% of their mean size) and at most 0.53 eV, in 18 cases, and the formation energies by a mean 0.09 eV (5% of their mean size) and at most 0.59 eV, in 20 cases.", "Between the atoms, a larger slab moved those differences in rev-vdW-DF2 by a mean 0.08 eV (4% of their mean size) and at most 0.37 eV, in 9 cases, and the formation energies by a mean 0.05 eV (4% of their mean size) and at most 0.20 eV, in 9 cases.", "With three times the starts, on the same potential, 1 of 119 states and 1 of 15 tops were new or over 0.05 eV lower."], "sites": [{"site_under_the_outermost_atoms_Å": 1.3, "the_guest_lies": "beside or over the vacancy, rather than in it", "formation_energy_eV": {"rev-vdW-DF2": 1.6, "RPBE": 1.66, "BEEF-vdW": 1.74, "r²SCAN+rVV10": 1.95, "range": "0.35 eV, 20% of their mean size", "signs": "agree"}, "energy_over_that_at_4.0_Å_eV": {"rev-vdW-DF2": -0.63, "RPBE": -0.65, "BEEF-vdW": -0.73, "r²SCAN+rVV10": -0.68, "range": "0.10 eV, 15% of their mean size", "signs": "agree"}, "in_rev-vdW-DF2": {"move_off_the_site_Å": 2.13, "height_over_the_clean_face's_outermost_atoms_Å": 0.88, "nearest_neighbours_Å": {"Al": [2.85, 2.85, 2.86, 2.86, 3.26, 3.27]}, "bader_charge_e": -0.57, "largest_move_of_a_film_atom_Å": 0.23, "it_and_its_neighbours_Å": "Sn 0.00 0.00 0.88; Al -2.34 1.43 0.09; Al -0.14 -2.74 0.09; Al 0.15 2.74 0.09; Al 2.35 -1.42 0.09; Al -2.24 -1.19 -1.17; Al 2.25 1.19 -1.17"}}, {"site_under_the_outermost_atoms_Å": 4.0, "the_guest_lies": "beside or over the vacancy, rather than in it", "formation_energy_eV": {"rev-vdW-DF2": 2.23, "RPBE": 2.32, "BEEF-vdW": 2.48, "r²SCAN+rVV10": 2.64, "range": "0.41 eV, 17% of their mean size", "signs": "agree"}, "in_rev-vdW-DF2": {"move_off_the_site_Å": 0.91, "height_over_the_clean_face's_outermost_atoms_Å": -3.12, "nearest_neighbours_Å": {"Al": [2.79, 2.79, 2.79, 2.8, 2.84, 2.88, 2.88], "Ti": [3.28, 3.28]}, "bader_charge_e": -1.04, "largest_move_of_a_film_atom_Å": 0.83, "it_and_its_neighbours_Å": "Sn 0.00 0.00 -3.12; Al 2.36 -1.38 -2.53; Al 0.18 2.73 -2.53; Al -2.36 1.38 -2.53; Al -0.19 -2.73 -2.53; Al 0.00 0.00 -0.27; Al 2.43 1.29 -3.97; Al -2.43 -1.29 -3.97; Ti 2.33 1.23 -1.17; Ti -2.33 -1.24 -1.17"}}], "run_times": ["rev-vdW-DF2 single points on a crystal at several volumes in VASP, 3 runs (2 to 4 atoms): 444 to 546 s each on 16 vCPUs (AMD EPYC).", "RPBE single points on a crystal at several volumes in VASP, 3 runs (2 to 4 atoms): 39 to 63 s each on 16 vCPUs (AMD EPYC, Intel Xeon).", "BEEF-vdW single points on a crystal at several volumes in VASP, 3 runs (2 to 4 atoms): 406 to 553 s each on 16 vCPUs (AMD EPYC, Intel Xeon).", "r²SCAN+rVV10 single points on a crystal at several volumes in VASP, 3 runs (2 to 4 atoms): 160 to 303 s each on 16 vCPUs (AMD EPYC).", "a search with the learned potential PET-MAD, 3 runs (54 atoms): 29 to 87 s each on 16 vCPUs (AMD EPYC).", "rev-vdW-DF2 relaxation of a slab in VASP, with the learned potential PET-MAD choosing the steps, 4 runs (54 atoms): 550 to 799 s each on 16 vCPUs (AMD EPYC, Intel Xeon).", "rev-vdW-DF2 single point on a slab in VASP, with Bader's charges by critic2, 3 runs (54 atoms): 595 to 2,072 s each on 16 vCPUs (AMD EPYC).", "RPBE, BEEF-vdW and r²SCAN+rVV10 single points on a slab in VASP, 3 runs (54 atoms): 1,744 to 6,385 s each on 16 vCPUs (AMD EPYC, Intel Xeon).", "rev-vdW-DF2 test for spin in VASP, 3 runs (54 atoms): 953 to 3,083 s each on 16 vCPUs (AMD EPYC)."]}